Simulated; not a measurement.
{"title": "On chlorinated monoclinic HfO₂(-111), with 9.2 Cl per nm², one Hf atom takes 1 THF", "sort": "ligand addition", "process": "A model of a step in thermal atomic layer etching. Materials and reagents are varied systematically, so this pair needn't be a known or workable etch.", "surface": "chlorinated monoclinic HfO₂(-111), with 9.2 Cl per nm². The reacting atom is one of the top Hf atoms, chosen for its bonds to Cl. As prepared it has 4 O and 3 Cl as neighbours, of which no Cl is terminal. But the starting surface here is a rebuilt form that a search found, 0.76 eV below the prepared one in r²SCAN+rVV10, in which the Hf atom has already come out onto the surface, 3.2 Å from its site, and has 5 Cl and 1 O as neighbours. Some O and Cl have also changed sites.", "notation": "Each energy is that of its equation's right side less the left, so it's negative where energy is released. What isn't in square brackets is a gas. THF is tetrahydrofuran.", "series": [{"series": "On chlorides, heavier halides and chlorinated surfaces, a metal atom takes 1 THF", "what_changes": "the surface", "here": "chlorinated monoclinic HfO₂(-111), with 9.2 Cl per nm²"}, {"series": "On chlorinated monoclinic HfO₂(-111), with 9.2 Cl per nm², one Hf atom takes 1 of a neutral base", "what_changes": "the ligand", "here": "THF"}, {"series": "On chlorinated monoclinic HfO₂(-111), with 9.2 Cl per nm², one Hf atom takes one THF after another", "what_changes": "their number", "here": 1}], "method": {"slab": "The slab was cut from the bulk crystal, with 3 trilayers, of which the lowest is held. Some of the top layer's O were each exchanged for two Cl, at places that were sought with the learned potential PET-MAD and ranked in r²SCAN+rVV10. Its back has the same ending, which is held too. For this record DFT relaxed all but the 42 held atoms of the slab's 120 (Hf₃₆O₆₀Cl₂₄), in a periodic cell of 11.87 by 12.09 Å at 114° (1.31 nm²) that is 30 Å high.", "dft": "Plane-wave PAW DFT in our DFT code, with a cutoff of 570 eV (around which the plane waves fade out), the Γ point alone, Gaussian smearing of 0.02 eV and a dipole correction. Each gas is one molecule in a box, at the same cutoff. Structures were converged on r²SCAN+rVV10's own forces, to 0.03 eV/Å unless a doubt says otherwise, by our optimiser, in which a learned potential only chooses the next point. Each energy is then a single point with a search for lower electronic states, magnetic ones included. The values in HSE06-D3(BJ), rev-vdW-DF2, RPBE and ωB97M-V are such single points on r²SCAN+rVV10's structures, and not those methods' own minima or saddles. RPBE has no dispersion term, so can put a state that dispersion binds, as it does a large adsorbed molecule, far too high.", "search": "Each changed surface was searched with the potential PET-MAD-S 1.6, learned from r²SCAN without spin, with D3(BJ) added, in 288 to 768 relaxations from random starts, short hot dynamics, ligands placed anew and hops of anions. Only forms in which every ligand is whole and bonded to the reacting atom, and no other metal atom has moved by over 1.6 Å, were counted. Those counts include a deeper search, from new starts and with more moves of anions, for the starting surface, the surface with 1 THF on its Hf atom and the surface without its Hf atom and 4 Cl. The prepared surface stays the start unless DFT puts another form over 0.1 eV lower. The vacancy was also searched without the limit on moves, which gained 0.1 eV at most. More starts were then made from these states' forms and their relatives' (with other ligands, or more or fewer, on this slab or a like one), and most were first relaxed and ranked with a second learned potential. Such a start led DFT to the given form of [the starting surface] and [the surface with 1 THF on its Hf atom]. This record's counts and times leave out that ranking, and the starts that weren't kept. Molecules' shapes and spins were searched with the learned potential OrbMol-v2. DFT relaxed the lowest one or few of each, and its own lowest is given. A lower form may exist."}, "known_errors": ["This sort of step hasn't been checked against measurements on surfaces.", "A search with twice the effort and another seed led DFT to a form of one of the changed surfaces over 0.1 eV lower in 11 of 46 repeated cases (by up to 1.33 eV). Those repeats were made without any deeper search. On halides, slabs with 1.5 to 2.1 times the atoms changed 12 cases' energies by 0.076 eV on average (2.1% of their mean size), and by at most 0.22. VASP, on the same structures and where it found the same total moments, changed 26 cases' energies by 0.035 eV on average (1.3% of their mean size), and by at most 0.18. A finer k-mesh changed 24 cases' energies by 0.007 eV on average (0.2% of their mean size), and by at most 0.08.", "With two or more ligands on the atom, one search alone can miss a far lower form. ", "Molecules and crystals passed our check of the changes between like cases, against measured or tabulated enthalpies, which include the vibrations that these energies lack. r²SCAN+rVV10's mean errors, with their shares of the enthalpies' mean size, were 0.17 eV (5%) for 19 sublimations of halides, 0.10 eV (9%) for 13 gaseous dimers and adducts, 0.31 eV (33%) for 9 gas reactions that each exchange two to four F for Cl (half of it from InF₃ alone) and 0.33 eV (35%) for 4 reactions that form gaseous acetylacetonates. In the first two groups its values mostly lie above the enthalpies. On r²SCAN+rVV10's structures the four shares were 4, 8, 50 and 52% in HSE06-D3(BJ); 11, 10, 39 and 46% in rev-vdW-DF2; 43, 42, 41 and 53% in RPBE; 4, 5, 35 and 24% in ωB97M-V.", "Energies are electronic ones, extrapolated to no smearing, with no zero-point, thermal or entropy terms and no spin–orbit coupling. They hold for this slab and coverage, and the slab's size wasn't varied for this case.", "These are differences between minima. No barrier was calculated, nor any decomposition of the ligands, and each gas is the one written molecule, though some would condense or form larger ones."], "doubts": ["Its Cl are crowded, as close as about 3 Å, so taking one off also releases strain."], "values": [{"quantity": "energy to take up the last ligand", "definition": "[the starting surface] + THF → [the surface with 1 THF on its Hf atom]", "eV": {"r²SCAN+rVV10": -0.81, "HSE06-D3(BJ)": -0.68, "rev-vdW-DF2": -0.73, "RPBE": -0.32, "ωB97M-V": -0.75}, "agreement": "The 4 methods with dispersion agree on the sign, and span 0.13 eV, or 16% of r²SCAN+rVV10's value. RPBE, without dispersion, has the same sign as r²SCAN+rVV10."}, {"quantity": "energy for the atom to leave with its ligands", "definition": "[the surface with 1 THF on its Hf atom] → [the surface without its Hf atom and 4 Cl] + HfCl₄(THF)", "eV": {"r²SCAN+rVV10": 2.08, "HSE06-D3(BJ)": 2.3, "rev-vdW-DF2": 1.73, "RPBE": 0.03, "ωB97M-V": 2.23}, "agreement": "The 4 methods with dispersion agree on the sign, and span 0.57 eV, or 27% of r²SCAN+rVV10's value."}, {"quantity": "energy for the atom to leave as its plain halide", "definition": "[the starting surface] → [the surface without its Hf atom and 4 Cl] + HfCl₄", "eV": {"r²SCAN+rVV10": 2.27, "HSE06-D3(BJ)": 2.53, "rev-vdW-DF2": 1.85, "RPBE": 0.02, "ωB97M-V": 2.51}, "agreement": "The 4 methods with dispersion agree on the sign, and span 0.68 eV, or 30% of r²SCAN+rVV10's value."}, {"quantity": "energy of the whole removal from this site", "definition": "[the starting surface] + THF → [the surface without its Hf atom and 4 Cl] + HfCl₄(THF)", "eV": {"r²SCAN+rVV10": 1.28, "HSE06-D3(BJ)": 1.62, "rev-vdW-DF2": 1.0, "RPBE": -0.3, "ωB97M-V": 1.48}, "agreement": "The 4 methods with dispersion agree on the sign, and span 0.62 eV, or 48% of r²SCAN+rVV10's value. RPBE, without dispersion, has the opposite sign to r²SCAN+rVV10."}], "notes": ["With 1 THF, 1 of the surface's own O has changed site. That state's energy includes this, on which the methods can differ much.", "With 1 THF, the Hf atom has moved 4.0 Å from its place in the rebuilt surface, and is already partly removed.", "Around the vacancy, 1 of the surface's own O has changed site. That state's energy includes this, on which the methods can differ much."], "states": {"about": "All of these are r²SCAN+rVV10's, unless a key names another method. An atom's number is its place in the cell, and a bonded neighbour is any atom within about 1.3 times the sum of the covalent radii. A slab's gap and edges are those of the whole thin slab at its k-points, surface states and underside included, so they aren't the material's own. Where a molecule has no bound empty level, its LUMO is a state of its box. The dipole is the whole cell's, and is positive where its positive end is on top. Numbers differ from state to state. Positions are those of the reacting atom, its ligands and their bonded neighbours, or of the atoms around a vacancy, with the vacuum along +z.", "each": [{"state": "the starting surface", "formula": "Hf₃₆O₆₀Cl₂₄", "other_starts_relaxed_by_dft_lie_higher_by_eV": [0.72, 0.72, 0.75, 0.76], "bonded_neighbours_Å": {"Hf107": "O104 2.06, Cl109 2.29, Cl110 2.34, Cl120 2.50, Cl114 2.52, Cl116 2.86"}, "bonds_that_tie_it_to_the_surface_Å": {"Hf107": [2.06, 2.5, 2.52, 2.86]}, "bader_charges_e": {"Hf107": 2.5}, "gap_eV": {"r²SCAN+rVV10": 3.55, "HSE06-D3(BJ)": 4.51}, "band_edges_from_the_vacuum_eV": {"r²SCAN+rVV10": {"highest_filled": -7.9, "lowest_empty": -4.36}, "HSE06-D3(BJ)": {"highest_filled": -8.5, "lowest_empty": -4.0}}, "dipole_e_Å": -0.1, "positions_Å": "O104 6.71 9.08 15.71; Hf107 6.29 8.54 17.65; Cl109 7.94 8.76 19.23; Cl110 4.61 7.65 19.00; Cl114 7.03 6.25 16.92; Cl116 3.93 8.69 16.04; Cl120 5.54 10.93 17.63"}, {"state": "the surface with 1 THF on its Hf atom", "formula": "Hf₃₆C₄H₈O₆₁Cl₂₄", "other_starts_relaxed_by_dft_lie_higher_by_eV": [0.15, 0.16, 0.16, 0.75, 0.75, 0.83, 0.92], "bonded_neighbours_Å": {"Hf107": "O121 2.17, Cl110 2.34, Cl120 2.35, Cl119 2.47, Cl117 2.52, Cl114 2.58"}, "bonds_that_tie_it_to_the_surface_Å": {"Hf107": [2.47, 2.52, 2.58]}, "ligands'_bonds_to_metal_atoms_Å": ["THF: O121–Hf107 2.17"], "rise_from_its_starting_place_Å": 1.21, "bader_charges_e": {"Hf107": 2.53, "O121": -1.12, "sum over the ligands": 0.1}, "gap_eV": {"r²SCAN+rVV10": 3.62, "HSE06-D3(BJ)": 4.6}, "band_edges_from_the_vacuum_eV": {"r²SCAN+rVV10": {"highest_filled": -6.65, "lowest_empty": -3.03}, "HSE06-D3(BJ)": {"highest_filled": -7.27, "lowest_empty": -2.67}}, "dipole_e_Å": 0.87, "positions_Å": "Hf107 8.97 5.82 18.86; Cl110 10.35 5.50 20.73; Cl114 7.21 5.82 16.98; Cl117 10.00 3.75 17.84; Cl119 10.61 7.17 17.60; Cl120 7.82 7.68 19.70; O121 7.54 4.45 19.74; C122 7.88 3.20 20.45; C123 6.55 2.53 20.73; C124 5.59 3.72 20.83; C125 6.07 4.60 19.71; H126 8.54 2.63 19.80; H127 8.41 3.50 21.35; H128 6.27 1.89 19.90; H129 6.59 1.94 21.64; H130 4.55 3.43 20.70; H131 5.70 4.23 21.79; H132 5.73 4.24 18.73; H133 5.86 5.66 19.82"}, {"state": "THF", "formula": "C₄H₈O", "bader_charges_e": {"O1": -1.09}}, {"state": "the surface without its Hf atom and 4 Cl", "formula": "Hf₃₅O₆₀Cl₂₀", "other_starts_relaxed_by_dft_lie_higher_by_eV": [0.0, 0.34, 0.34, 0.5], "bonded_neighbours_Å": {"Cl115": "Hf94 2.48, Hf101 2.60", "O104": "Hf88 1.93, Hf101 1.98", "Hf101": "O104 1.98, O98 1.98, O77 2.00, O93 2.15, O87 2.29, Cl115 2.60", "Hf94": "O99 2.06, O85 2.11, O82 2.12, O93 2.16, O73 2.22, Cl115 2.48, Cl111 2.68", "Cl108": "Hf59 2.53, Hf89 2.55", "Cl109": "Hf95 2.54, Hf100 2.62", "Hf89": "O105 2.04, O80 2.05, O85 2.20, O83 2.25, O71 2.34, Cl114 2.38, Cl108 2.55", "Hf88": "O104 1.93, O84 2.08, O92 2.14, O79 2.20, O72 2.24, O87 2.26, Cl113 2.69"}, "gap_eV": {"r²SCAN+rVV10": 3.48, "HSE06-D3(BJ)": 4.45}, "dipole_e_Å": 0.34, "positions_Å": "Hf88 2.24 9.04 14.48; Hf89 7.80 5.41 14.71; Hf94 8.46 9.37 14.71; Hf101 5.12 10.62 14.81; O104 3.85 9.27 15.52; Cl108 5.81 6.82 13.96; Cl109 3.71 5.14 16.27; Cl115 6.57 9.03 16.29"}, {"state": "HfCl₄(THF)", "formula": "HfC₄H₈OCl₄", "other_starts_relaxed_by_dft_lie_higher_by_eV": [0.0], "bonded_neighbours_Å": {"Hf1": "O6 2.28, Cl2 2.33, Cl5 2.34, Cl4 2.34, Cl3 2.35"}, "bader_charges_e": {"Hf1": 2.46, "Cl2": -0.63, "Cl3": -0.64, "Cl4": -0.63, "Cl5": -0.63, "O6": -1.12}, "homo_lumo_gap_eV": {"r²SCAN+rVV10": 5.3, "HSE06-D3(BJ)": 6.28}, "positions_Å": "Hf1 8.48 9.84 10.70; Cl2 8.59 10.73 12.85; Cl3 6.84 8.22 11.17; Cl4 7.84 11.79 9.59; Cl5 10.71 9.14 10.57; O6 8.33 8.93 8.62; C7 8.92 7.63 8.26; C8 8.28 7.27 6.94; C9 6.87 7.82 7.11; C10 7.12 9.14 7.81; H11 10.00 7.78 8.23; H12 8.66 6.92 9.05; H13 8.79 7.78 6.12; H14 8.31 6.20 6.76; H15 6.28 7.16 7.75; H16 6.34 7.96 6.17; H17 6.31 9.45 8.48; H18 7.35 9.96 7.12"}, {"state": "HfCl₄", "formula": "HfCl₄", "bonded_neighbours_Å": {"Hf1": "Cl5 2.30, Cl4 2.30, Cl2 2.30, Cl3 2.30"}, "bader_charges_e": {"Hf1": 2.39, "Cl5": -0.6}}]}, "run_times": ["r²SCAN+rVV10 relaxation in our DFT code, with the learned potential PET-MAD choosing the steps, 25 runs (115 to 133 atoms): 49 to 282 s each on 16 vCPUs (AMD EPYC, AMD EPYC 9755, Intel Xeon, Intel Xeon 6975P-C).", "r²SCAN+rVV10 single point in our DFT code, with a search for lower electronic states, 25 runs (115 to 133 atoms): 109 to 395 s each on 16 vCPUs (AMD EPYC, AMD EPYC 9755, Intel Xeon).", "search for low forms with the learned potential PET-MAD and D3(BJ), 4 runs (115 to 133 atoms): 2,197 to 5,124 s each on 16 vCPUs (AMD EPYC, Intel Xeon).", "search for low forms with the learned potential PET-MAD and D3(BJ), 3 runs (115 to 120 atoms): 1,703 to 2,134 s each on 32 vCPUs (AMD EPYC, Intel Xeon).", "rev-vdW-DF2 single point in our DFT code, with a search for lower electronic states, 4 runs (115 to 133 atoms): 59 to 175 s each on 16 vCPUs (AMD EPYC, AMD EPYC 9755).", "RPBE single point in our DFT code, with a search for lower electronic states, 4 runs (115 to 133 atoms): 42 to 152 s each on 16 vCPUs (AMD EPYC, AMD EPYC 9755).", "HSE06-D3(BJ) single point in our DFT code, with a search for lower electronic states, 2 runs (120 to 133 atoms): 22 to 28 s each on one H100.", "ωB97M-V single point in our DFT code, with a search for lower electronic states, 2 runs (120 to 133 atoms): 77 to 89 s each on one H100.", "search for a molecule's low forms with the learned potential OrbMol-v2, 3 runs (5 to 18 atoms): 9 to 57 s each on 8 vCPUs (AMD EPYC, Intel Xeon).", "r²SCAN+rVV10 relaxation of a molecule in our DFT code, with the learned potential OrbMol-v2 choosing the steps, 4 runs (5 to 18 atoms): 16 to 88 s each on 16 vCPUs (AMD EPYC).", "r²SCAN+rVV10 single point of a molecule in our DFT code, with a search for lower electronic states, 2 runs (5 to 13 atoms): 41 s each on 8 vCPUs (AMD EPYC).", "rev-vdW-DF2 single point of a molecule in our DFT code, with a search for lower electronic states, 2 runs (5 to 13 atoms): 23 to 26 s each on 8 vCPUs (AMD EPYC).", "RPBE single point of a molecule in our DFT code, with a search for lower electronic states, 2 runs (5 to 13 atoms): 12 to 13 s each on 8 vCPUs (AMD EPYC).", "HSE06-D3(BJ) single point of a molecule in our DFT code, with a search for lower electronic states (13 atoms): 38 s on 8 vCPUs (AMD EPYC).", "a run of our DFT code that needed more memory (13 atoms): 41 s on 8 vCPUs (AMD EPYC).", "ωB97M-V single point of a molecule in our DFT code, with a search for lower electronic states, 2 runs (5 to 13 atoms): 16 to 18 s each on one H200.", "HSE06-D3(BJ) single point in our DFT code, with a search for lower electronic states (115 atoms): 23 s on one H200.", "ωB97M-V single point in our DFT code, with a search for lower electronic states (115 atoms): 60 s on one H200.", "r²SCAN+rVV10 single point of a molecule in our DFT code, with a search for lower electronic states, 2 runs (18 atoms): 57 to 67 s each on 16 vCPUs (AMD EPYC, Intel Xeon).", "rev-vdW-DF2 single point of a molecule in our DFT code, with a search for lower electronic states (18 atoms): 45 s on 16 vCPUs (Intel Xeon).", "RPBE single point of a molecule in our DFT code, with a search for lower electronic states (18 atoms): 43 s on 16 vCPUs (AMD EPYC).", "HSE06-D3(BJ) single point of a molecule in our DFT code, with a search for lower electronic states (18 atoms): 105 s on 16 vCPUs (Intel Xeon).", "ωB97M-V single point of a molecule in our DFT code, with a search for lower electronic states (18 atoms): 292 s on 16 vCPUs (Intel Xeon).", "HSE06-D3(BJ) single point of a molecule in our DFT code, with a search for lower electronic states (5 atoms): 12 s on one H100.", "HSE06-D3(BJ) single point in our DFT code, with a search for lower electronic states (115 atoms): 547 s on 16 vCPUs (AMD EPYC).", "ωB97M-V single point in our DFT code, with a search for lower electronic states (115 atoms): 2,744 s on 16 vCPUs (AMD EPYC)."]}